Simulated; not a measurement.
{"formula": "Na2Mn3Br6Cl2", "space_group": "R-3m", "property": "electric field gradients and quadrupole couplings", "method": {"name": "r²SCAN+U+rVV10 (U = 1.7 eV on Mn)", "program": "dft", "known_error": "In our tests on 74 crystals, none a known magnet or with a U, 83 quadrupole couplings lay typically 10% from the measured ones, but small ones can be far off, and in four salts with nearly degenerate d orbitals Fe's Mössbauer splittings were mostly 1.6 to 3 times too large."}, "notes": ["The gradients are for atoms at rest. Vzz is the tensor's principal value of largest size. A coupling is the size of eQVzz/h, for the isotope's tabulated quadrupole moment Q (Stone, IAEA, INDC(NDS)-0833, 2021).", "The gradients are those of the magnetic state, whose order, uneven filling of the orbitals or slight distortion can give a site a gradient or an asymmetry that the structure's symmetry forbids. Where it makes a site's atoms differ, the largest is given. An NQR line leaves out the hyperfine field of that order, which would split it.", "The remaining notes are on the crystal's structure and ground state.", "In our tests on five chlorides and bromides, the gap in r²SCAN with a U was up to 1.5 eV too narrow.", "r²SCAN+U+rVV10 can choose the wrong magnetic order, or give one to a crystal that really has none."], "caution": "The crystal's structure or ground state is in some doubt; see the notes after the results.", "structure": {"cell": {"a": 7.677, "c": 20.893}, "sites": [["Na", "6c", 0, 0, 0.3363], ["Mn", "9d", 0.5, 0, 0.5], ["Br", "18h", 0.1635, 0.8365, 0.2407], ["Cl", "6c", 0, 0, 0.103]], "relaxed_in": "r²SCAN+U+rVV10 (U = 1.7 eV on Mn)", "starting_structure": "a calculated one, made by putting other elements into a structure from the Materials Project or the Crystallography Open Database and relaxing it with the learned potential PET-OMat"}, "values": {"sites": {"Na": {"Vzz_1e21_V_per_m2": -0.51, "asymmetry": 0.0, "isotope": "23Na", "quadrupole_coupling_size_MHz": 1.27, "highest_NQR_line_MHz": 0.635}, "Mn": {"Vzz_1e21_V_per_m2": 0.8, "asymmetry": 0.58, "isotope": "55Mn", "quadrupole_coupling_size_MHz": 6.35, "highest_NQR_line_MHz": 1.8}, "Br": {"Vzz_1e21_V_per_m2": -13.4, "asymmetry": 0.02, "isotope": "79Br", "quadrupole_coupling_size_MHz": 99.9, "highest_NQR_line_MHz": 49.9}, "Cl": {"Vzz_1e21_V_per_m2": -3.0, "asymmetry": 0.0, "Vzz_axis": "along c", "isotope": "35Cl", "quadrupole_coupling_size_MHz": 5.93, "highest_NQR_line_MHz": 2.96}}}, "ground_state": {"method": "r²SCAN+U+rVV10", "program": "dft", "energy_above_hull_meV_per_atom": 30, "magnetic_order": "antiferromagnetic", "kind_of_order_is_decided_in_this_method": false}, "notes_on_the_results": {"notes": ["By Löwdin's projections, Cl's p orbital along the axis of Vzz holds 1.91 electrons, and the two across it 1.87 each on average. These counts move charge from anions to cations, so they compare only between sites with like neighbours, and to about 0.03 electron. In our tests an imbalance of under 0.2 electron followed the gradient poorly.", "The remaining notes are on the crystal's structure and ground state.", "The magnetic order is undecided, since the lowest states are too close to rank with confidence.", "The gap depends on the order: in r²SCAN+U+rVV10 and on the same k-points, another state, with a net moment of 15.0 μB per formula unit, has a gap that is 0.09 eV narrower."]}, "run_times": {"this_property": ["r²SCAN+U+rVV10 single point with electric field gradients (26 atoms, 64 k-points, spin-polarised): 40 s on 16 vCPUs (Intel Xeon).", "r²SCAN+U+rVV10 single point (26 atoms, 64 k-points, spin-polarised): 24 s on 16 vCPUs (AMD EPYC).", "Together these used 17 vCPU-minutes."]}}